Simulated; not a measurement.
{"formula": "SrIrO4", "space_group": "Cmc2_1", "property": "magnetic ordering temperature, exchange couplings and magnons", "method": {"name": "r²SCAN linear response, with a classical Monte Carlo", "program": "The DFT code and UppASD 6.0.2"}, "notes": ["These values belong to the calculated collinear order, which may well not be the real one, and another order would have others.", "The spins are turned slightly, with all the electrons free to relax, and the energy is mapped on E = −Σ J e·e over pairs of unit vectors, so a positive J favours parallel spins.", "The model leaves out anisotropy, which can hold a collinear order against a small gain.", "The Curie–Weiss temperature is much rougher than an ordering temperature, and can have the wrong sign where couplings compete.", "A coupling's neighbours are the number of such pairs that an atom of its first site has, on average.", "With the same couplings, quantum spins S would have mean-field and Curie–Weiss temperatures (S + 1)/S times as large as these classical ones.", "An element's sites are numbered as they come in the structure.", "The values leave out spin–orbit coupling.", "The remaining notes are on the crystal's structure and ground state.", "The ground state's two gaps alone don't show whether spin–orbit coupling has inverted the bands.", "With spin–orbit coupling a gap in r²SCAN is usually too narrow, unless the bands are inverted, so it needn't be nearer the real one than the gap without.", "The magnetic orders were compared without spin–orbit coupling, which is strong on Ir, and can change which is lowest.", "r²SCAN can choose the wrong magnetic order, or give one to a crystal that really has none."], "caution": "Some of these results are doubtful; see the notes after them.", "structure": {"cell": {"a": 3.831, "b": 14.413, "c": 5.753}, "sites": [["Sr", "4a", 0, 0.1548, 0], ["Ir", "4a", 0, 0.4132, 0.0528], ["O", "4a", 0, 0.0778, 0.5707], ["O", "4a", 0, 0.3035, 0.2306], ["O", "4a", 0, 0.3472, 0.782], ["O", "4a", 0, 0.4687, 0.3846]], "relaxed_in": "r²SCAN", "starting_structure": "a calculated one from the Alexandria database"}, "values": {"neel_temperature_K": null, "mean_field_temperature_K": null, "curie_weiss_temperature_K": -374, "model_keeps_the_order": false, "magnon_bandwidth_meV": null, "mean_spins_with_what_they_induce_μB": {"Ir": 2.61}, "chief_couplings": [{"pair": "Ir–Ir", "distance_Å": 3.81, "neighbours": 2, "spins": "parallel", "J_meV": -11.8}, {"pair": "Ir–Ir", "distance_Å": 3.83, "neighbours": 2, "spins": "opposed", "J_meV": -22.2}, {"pair": "Ir–Ir", "distance_Å": 5.41, "neighbours": 4, "spins": "opposed", "J_meV": -3.5}, {"pair": "Ir–Ir", "distance_Å": 5.84, "neighbours": 2, "spins": "parallel", "J_meV": -3.4}, {"pair": "Ir–Ir", "distance_Å": 5.84, "neighbours": 2, "spins": "opposed", "J_meV": -2.3}, {"pair": "Ir–Ir", "distance_Å": 7.66, "neighbours": 2, "spins": "parallel", "J_meV": -7.0}, {"pair": "Ir–Ir", "distance_Å": 8.56, "neighbours": 4, "spins": "parallel", "J_meV": 2.6}]}, "ground_state": {"method": "r²SCAN", "program": "dft", "energy_above_hull_meV_per_atom": 64, "magnetic_order": "antiferromagnetic"}, "notes_on_the_results": {"notes": ["In this calculation it is an insulator, with a gap of 0.34 eV. That is judged on a k-mesh, between whose points so narrow a gap may close. The moments on O2 (0.30 μB), O3 (0.44 μB) and O4 (0.24 μB) count as induced, and not as spins. Induced moments are by Hirshfeld's partitioning.", "All of one atom's couplings add up to: Ir +31.2 meV. In such a sum each counts as positive where it favours this order. The model fades them out between 7 and 14 Å, and each sum is of the faded ones, though the chief couplings are given whole. In the model, parallel spins lie 64 meV per spin above this order, with the structure held.", "Cooled in UppASD, the model ends in a spiral or canted state, 15 meV per spin below this order. That gain is 49.7% of the cooled state's energy. In that state the Ir–Ir pairs at 3.81 Å that are parallel in this order have a mean cosine of −1.00, and the Ir–Ir pairs at 3.83 Å that are opposed in this order have a mean cosine of −0.22.", "In a classical Monte Carlo (UppASD) the cooled state orders at 138 K, against 237 K in mean field. Since that state isn't the collinear order that was calculated, neither of its temperatures is given as a value. Couplings from small turns may not hold so far from the calculated order, so they suggest only that turning some spins would lower it.", "The response is on a k-mesh of 90 points, with a smearing of 0.05 eV.", "The remaining notes are on the crystal's structure and ground state.", "Another structure of this formula, one built by analogy with a form of SrUO₄, in space group Pbcm, lies 51 meV per atom below the crystal.", "Without a U, the gap in r²SCAN of a compound with moments on an open d shell can be several times too narrow."]}, "run_times": {"this_property": ["r²SCAN single point (24 atoms, 54 k-points, spin-polarised, light settings): 11 s on 16 vCPUs (AMD EPYC).", "r²SCAN single point with exchange couplings (24 atoms, 90 k-points, spin-polarised): 5.3 min on 16 vCPUs (Intel Xeon).", "UppASD, classical Heisenberg Monte Carlo temperature scan with the model's ground state (4 spins and 288 couplings per cell, supercells of some thousands of spins): 6.3 min on 2 vCPUs (AMD EPYC).", "Together these used 1.7 vCPU-hours."]}}